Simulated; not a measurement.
{"formula": "Cu2MgO4", "space_group": "I4_1/a", "property": "point defect", "of": {"defect": "interstitial O"}, "method": {"name": "DD-RSH-CAM supercell at one k-point, with the atoms held where r²SCAN left them after a search in PBEsol, and corrected for its size", "program": "VASP 6.6.1, with our DFT code for the band gap and the permittivities, and pydefect 0.10.1 for the correction"}, "notes": ["Charges from +2 to −2 were calculated, in a supercell of 84 atoms whose images lie 9.7 Å apart. There, at one mean-value k-point, away from Γ, VASP relaxed 18 defect structures with PBEsol, and then, with r²SCAN, the best at each charge that the defect held. A relaxation stops, often at its first step in the second functional, once it is predicted to gain under 4 meV more in the first or 8 meV in the second, and that gain is counted. One that runs out of steps may have up to 50 meV left. The size correction (after Kumagai and Oba) uses a static permittivity of 11 to 24 by axis.", "Each charge's spin was chosen at a k-point that splits degenerate levels, and in PBEsol unless another came close there, so a higher one may be the true one. Only its likeliest places were calculated, so a lower one may have been missed. Only the nearest neighbours are listed, so longer bonds may be left out.", "The remaining notes are on the crystal's structure and ground state.", "In our tests on oxides and fluorides of Cu or Ag that is beyond divalent, the gap in r²SCAN was typically 45 to 65% narrower than HSE06's, which may itself be too wide."], "caution": "Some of these results are doubtful; see the notes after them.", "values": {"host_band_gap_eV": 2.7, "stable_charges": null, "transition_levels": [{"charges": "+1/0", "above_valence_band_eV": null, "below_conduction_band_eV": null}]}, "structure": {"origin_choice": 2, "cell": {"a": 5.368, "c": 9.313}, "sites": [["Cu", "8c", 0, 0, 0], ["Mg", "4b", 0, 0.25, 0.625], ["O", "16f", 0.1569, 0.0468, 0.8272]], "relaxed_in": "r²SCAN", "starting_structure": "a calculated one from the Alexandria database"}, "ground_state": {"method": "r²SCAN", "program": "our DFT code", "energy_above_hull_meV_per_atom": 12, "magnetic_order": "none"}, "notes_on_the_results": {"notes": ["VASP then ran DD-RSH-CAM on three of the defect's structures and on the perfect cell, with the atoms held. Those are the states that were stable in r²SCAN or might become so, and the hybrid hasn't tested any other charge. The valence-band top is the perfect cell's highest level, moved by r²SCAN's step from its k-point to the true top, and the gap of 2.7 eV is DD-RSH-CAM's by our DFT code. DD-RSH-CAM's share of exact exchange falls from 100% at short range to 11% at long range, which is the inverse of the crystal's electronic permittivity, and is half way between at 0.3 Å. In our tests DD-RSH-CAM gives Cu₂O its measured gap, but makes those of CuCl, CuBr and CuI 0.5 to 0.8 eV too wide.", "As the Fermi level rises through the gap, the defect's charge seems to go from +1 to 0. (+1/0) isn't settled: at a charge of 0, a further electron may well be held like the one before it, but this method can't show by how much. It isn't known whether the defect can turn negative.", "Counting from the valence-band top, the study from r²SCAN's energies, in HSE06's gap of 2.1 eV, has (+2/+1) at 0.68 eV; (+1/0) at 1.01 eV. That puts (+2/+1) 1.44 eV and (+1/0) 1.11 eV below HSE06's conduction-band bottom.", "At a charge of +1, with one unpaired electron, it has 1 O at 1.40 Å.", "At a charge of +1, DD-RSH-CAM leaves a force of 2.5 eV/Å, net of any in the perfect cell, on an atom, so that state might gain up to some tenths of an eV by relaxing.", "At a charge of +1 the host's own atoms have taken moments in the hybrid, which the runs without spin lack. That can make it far too stable, so these levels and energies can't be trusted.", "These further numbers aren't settled. By DD-RSH-CAM's own states, at +2, +1 and 0, (+1/0) lies 0.46 eV inside the conduction band."], "on_the_method": {"known_error": "This sort of defect wasn't checked systematically, but donors' levels deeper than 0.1 eV were 0.4 eV from measured ones on average, and anion vacancies' 0.2 eV."}}, "run_times": {"this_property": ["Our DFT code, r²SCAN DFPT permittivity and Born charges with their ground state (14 atoms, 6×6×6 k-mesh, further k-points of its own for the field's response): 14 s on 16 vCPUs (AMD EPYC).", "Our DFT code, RPA@r²SCAN dielectric matrix at one q-point with its ground state (14 atoms, 4 k-points, 1,204 empty bands, 150 eV screening cutoff): 33 s on 16 vCPUs (Intel Xeon).", "Our DFT code, DD-RSH-CAM single point (14 atoms, 5×5×5 k-mesh): 68 s on 16 vCPUs (Intel Xeon).", "Our DFT code, DD-RSH-CAM's screened stand-in single point with band energies (14 atoms, 5×5×5 k-mesh, bands at 1 k-point): 1.7 min on 16 vCPUs (Intel Xeon).", "Our DFT code, r²SCAN single point (14 atoms, 75 k-points): 3 s on 4 vCPUs (AMD EPYC).", "Our DFT code, HSE06 single point with band energies (14 atoms, 5×5×5 k-mesh, bands at 1 k-point): 47 s on 16 vCPUs (Intel Xeon).", "Our DFT code, r²SCAN single point with band energies (14 atoms, 128 k-points, bands at 4 k-points): 4 s on 4 vCPUs (AMD EPYC).", "Our DFT code, r²SCAN DFPT Γ-point phonons, permittivity and Born charges with their ground state (14 atoms, 6×6×6 k-mesh, further k-points of its own for the field's response): 47 s on 16 vCPUs (AMD EPYC).", "pydefect, finite-size charge corrections, 16 runs: 2 to 4 s each on 4 vCPUs, summing to 43 s.", "Its runs, timed or not, include those on the perfect crystal, and the semilocal search for the defect's structures."]}}